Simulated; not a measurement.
{"formula": "Zr4Ta2Ge3C3", "space_group": "C2/c", "property": "electric field gradients and quadrupole couplings", "method": {"name": "r²SCAN", "program": "dft", "known_error": "In our tests on 74 crystals, 83 quadrupole couplings of various elements lay typically 10% from the measured ones, and within 25% four times in five, though small ones can be far off."}, "notes": ["The gradients are for atoms at rest. Vzz is the tensor's principal value of largest size. A coupling is the size of eQVzz/h, for the isotope's tabulated quadrupole moment Q (Stone, IAEA, INDC(NDS)-0833, 2021). A site's number counts its element's sites in the structure's order.", "Spin–orbit coupling is left out, which can move the gradients at and beside Ta. In our tests it moved some heavy elements' by next to nothing, and Bi's in Bi₂Se₃ by over half."], "caution": "Some of these results are doubtful; see the notes after them.", "values": {"sites": {"Zr1": {"Vzz_1e21_V_per_m2": 1.18, "asymmetry": 0.45, "isotope": "91Zr", "quadrupole_coupling_size_MHz": 5.03, "highest_NQR_line_MHz": 1.45}, "Zr2": {"Vzz_1e21_V_per_m2": 1.05, "asymmetry": 0.44, "isotope": "91Zr", "quadrupole_coupling_size_MHz": 4.46, "highest_NQR_line_MHz": 1.29}, "Ta": {"Vzz_1e21_V_per_m2": 3.66, "asymmetry": 0.33, "isotope": "181Ta", "quadrupole_coupling_size_MHz": 281, "highest_NQR_line_MHz": 59.5}, "Ge1": {"Vzz_1e21_V_per_m2": -16.9, "asymmetry": 0.07, "Vzz_axis": "at 36° to its shortest bond (to Ta)", "isotope": "73Ge", "quadrupole_coupling_size_MHz": 79.9, "highest_NQR_line_MHz": 13.3}, "Ge2": {"Vzz_1e21_V_per_m2": -17.6, "asymmetry": 0.03, "Vzz_axis": "at 36° to its shortest bond (to Ta)", "isotope": "73Ge", "quadrupole_coupling_size_MHz": 83.4, "highest_NQR_line_MHz": 13.9}, "C1": {"Vzz_1e21_V_per_m2": -0.56, "asymmetry": 0.36}, "C2": {"Vzz_1e21_V_per_m2": 0.32, "asymmetry": 0.7}}}, "structure": {"cell": {"a": 9.829, "b": 5.676, "c": 13.833, "beta": 103.85}, "sites": [["Zr", "8f", 0.1165, 0.079, 0.098], ["Zr", "8f", 0.2147, 0.0855, 0.4021], ["Ta", "8f", 0.0577, 0.4141, 0.9162], ["Ge", "4e", 0, 0.8756, 0.25], ["Ge", "8f", 0.1447, 0.4397, 0.249], ["C", "4c", 0.25, 0.25, 0], ["C", "8f", 0.0812, 0.2557, 0.5]], "relaxed_in": "r²SCAN", "starting_structure": "a calculated one from the Open Quantum Materials Database"}, "ground_state": {"method": "r²SCAN", "program": "dft", "energy_above_hull_meV_per_atom": 45, "magnetic_order": "none"}, "notes_on_the_results": {"notes": ["By Löwdin's projections, Ge1's p orbital along the axis of Vzz holds 1.19 electrons, and the two across it 0.88 each on average; Ge2's p orbital along the axis of Vzz holds 1.20 electrons, and the two across it 0.87 each on average. These counts move charge from anions to cations, so they compare only between sites with like neighbours, and to about 0.03 electron. In our tests such counts followed large changes of a gradient, but not always those of about 10%.", "At Zr1, Zr2, Ta, C1 and C2, a coarser mesh of k-points may change the gradient by up to a quarter, or by 0.04 × 10²¹ V/m² where it is small."]}, "run_times": {"this_property": ["r²SCAN single point with electric field gradients, 2 runs (24 atoms): 27 s (240 k-points) and 40 s (484 k-points) on 16 vCPUs.", "r²SCAN single point (24 atoms, 240 k-points): 70 s on 16 vCPUs (AMD EPYC).", "Together these used 37 vCPU-minutes."]}}